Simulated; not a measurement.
{"formula": "Rb2Pa2UTe6", "space_group": "C2/m", "property": "magnetic ground state among collinear orders", "method": {"name": "r²SCAN+rVV10", "program": "dft", "known_error": "On compounds of Ce, Yb and the actinides in our tests, it told rightly whether a magnet has a net moment or is an antiferromagnet in 29 of 41, and gave moments to 30 of 43 that have no magnetic order. Its competing phases and elements may have used any of our builds. Put on one zero, their energies agreed within 0.13 meV per atom in nine of ten, but about one magnetic run in fifty ended in another state."}, "notes": ["The moments are spins alone, and a site's is that within a sphere whose radius is about 0.4 of its atom's shortest bond.", "A label such as Te1 counts that element's sites, in the structure's order.", "The values with spin–orbit coupling rest on a further run, with no atom moved and the spins started along c. All the others leave it out. A small change in an actinide's spin doesn't show that the coupling matters little.", "The polarisation is averaged over about 0.1 eV.", "Few compounds of Pa have been made, so a missing competing phase is likelier than usual.", "A partly filled 5f shell has several states in r²SCAN, and a calculation can end in one that is up to 0.1 eV per atom above the lowest, with another gap and another ranking of the magnetic orders. In our tests, r²SCAN's volumes for metals with moments on uranium, plutonium or americium ran from 6% too small to 15% too large.", "The moments on protactinium and uranium are the spins alone, without the orbital moment, which opposes the spin and is usually as large or larger. The real moments on protactinium and uranium, and their order, may be quite different, and in many such metals they vanish.", "r²SCAN+rVV10 can give a metal moments that are too large, or that the real one lacks, and can choose the wrong order."], "caution": "Some of these results are doubtful; see the notes after them.", "values": {"magnetic_order": "ferromagnetic", "kind_of_order_is_decided_in_this_method": false, "net_moment_μB_per_formula_unit": 6.0, "magnetisation_T": 0.16, "site_moments_μB": {"Pa": 1.28, "U": 2.7, "Te1": -0.05, "Te2": -0.05}, "spin_polarisation_at_fermi_level_percent": 100, "whole_band_gap_of_the_insulating_spin_eV": 1.88, "with_spin_orbit": {"sizes_of_spin_moments_μB": {"Pa": 1.17, "U": 2.57}, "net_spin_moment_μB_per_formula_unit": 5.74}, "without_it_on_the_same_k_points": {"sizes_of_spin_moments_μB": {"Pa": 1.28, "U": 2.7}, "net_spin_moment_μB_per_formula_unit": 6.0}, "list_of_orders": [{"order": "parallel spins", "energy_meV_per_magnetic_atom": 0}, {"order": "spins opposed in none of the Pa–Pa pairs at 4.33 Å, none of the Pa–U pairs at 4.42 Å and all of the Pa–Pa pairs at 9.04 Å", "energy_meV_per_magnetic_atom": 0.6}, {"order": "spins opposed in 1/4 of the Pa–Pa pairs at 4.33 Å, 1/3 of the Pa–U pairs at 4.42 Å and 1/4 of the Pa–Pa pairs at 9.04 Å", "energy_meV_per_magnetic_atom": 22}, {"order": "Pa opposed to U (spins opposed in none of the Pa–Pa pairs at 4.33 Å, all of the Pa–U pairs at 4.42 Å and none of the Pa–Pa pairs at 9.04 Å)", "energy_meV_per_magnetic_atom": 57}, {"order": "spins opposed in all of the Pa–Pa pairs at 4.33 Å, 1/3 of the Pa–U pairs at 4.42 Å and none of the Pa–Pa pairs at 9.04 Å", "energy_meV_per_magnetic_atom": 76}]}, "structure": {"cell": {"a": 7.538, "b": 13.448, "c": 9.125, "beta": 107.05}, "sites": [["Rb", "4g", 0, 0.1628, 0], ["Pa", "4h", 0, 0.3292, 0.5], ["U", "2c", 0, 0, 0.5], ["Te", "4i", 0.2758, 0, 0.2971], ["Te", "8j", 0.2403, 0.1662, 0.7094]], "relaxed_in": "r²SCAN+rVV10", "starting_structure": "a calculated one from the Alexandria database"}, "ground_state": {"method": "r²SCAN+rVV10", "program": "dft", "energy_above_hull_meV_per_atom": 30}, "notes_on_the_results": {"notes": ["By their coarse meshes of k-points, the list's energies can be several meV off.", "The magnetic order is undecided, since the lowest states are too close to rank with confidence. One of them has opposed spins and no net moment, and the values are for another.", "This is the lowest state found from 13 collinear starts. The list's distances and energies, per Pa or U atom, are from rougher runs with fewer k-points, on the structure relaxed from parallel spins. With the two compared states relaxed and with the full k-points, the best other state lies 0.4 meV per Pa or U atom higher. The list leaves out further states, from +34 up.", "It is a half-metal, with its gap in the minority spin. DFT can miss strong correlation in the 5f bands of protactinium and uranium, so the real states at the Fermi level may be quite different."]}}